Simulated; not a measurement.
{"fragment": "Al(iPr-amd)I2", "formula": "AlC8H17N2I2", "abbreviations": {"iPr-amd": "N,N'-diisopropylacetamidinate, C8H17N2"}, "face": "Ni₂Al₃(10-11)", "about": "Part of a network of reactions for the thermal atomic layer deposition of Ni2Al3 on itself. The slab was cut from the crystal at rev-vdW-DF2's lattice (a = 4.023, c = 4.895 Å), and is 8.5 Å thick, with its lowest 56% of atoms held and Al outermost. In rev-vdW-DF2 it had the lowest surface energy of 27 endings of 9 low-index faces that aren't polar, each in its smallest cell, at chemical potentials midway between those of the film's equilibria with its two neighbouring solids. In rev-vdW-DF2's tests of this slab with Cl, CO and an adatom, a finer k-mesh than the energies' moved an energy of adsorption by up to 0.01 eV (0.9%), a wider cell (where the site was the same) by 0.01 eV (0.9%), and more held layers by 0.04 eV (2.9%), where the percentages are of those energies' mean size.", "method": "Plane-wave PAW DFT. rev-vdW-DF2 made the structures and vibrations, from starts that learned potentials proposed, and r²SCAN+rVV10, optB88-vdW and RPBE are single points on those structures. optB88-vdW is close kin to rev-vdW-DF2, so their agreement shows little, and RPBE has no dispersion, so it binds large fragments too weakly. A star marks what is adsorbed. Each fragment is alone in its cell on a clean face, where a film that grows is crowded and rough. Energies are electronic, with no zero-point energy unless they say so. The slab is Al96Ni48, with its lowest 80 atoms held, in a cell of 1.93 nm² by 27.5 Å, with a dipole correction. Its k-mesh is 2×2 shifted for structures and 3×3 for energies, which are extrapolated from a Gaussian smearing of 0.2 eV. Each energy had a search for lower electronic states. rev-vdW-DF2's also tested for a magnet, and the other methods have spin only where it found one. Free molecules and solids were relaxed in rev-vdW-DF2 too, in cells and meshes of their own, and each method has one cutoff for them and the slab. Atoms count as bonded within 1.22 times the sum of their covalent radii plus 0.1 Å, and hollows of different stacking aren't told apart. Wavenumbers are with the slab held still, so by the reduced mass the stretch of a bond to one of its atoms is too low, by up to about half where that atom is much the lighter.", "search": "The learned potential PET-MAD relaxed 112 starts, which were made by docking it at random sites. It then tried 96 changes to the lowest. Another learned potential relaxed 144 more starts. DFT relaxed 4 of the proposed structures.", "known_errors": ["Against 9 binding energies of H, O and small molecules on Ru, Rh and Ir, derived from measurements, the mean absolute error was 0.33 eV (29% of the mean size) in rev-vdW-DF2, 0.49 (43%) in r²SCAN+rVV10, 0.33 (29%) in optB88-vdW and 0.29 (25%) in RPBE. In rev-vdW-DF2, all of them were too strong. RPBE's error is mostly that of NH₃ and two alkanes, which it binds too weakly or not at all. In rev-vdW-DF2, 7 differences between them of over 0.2 eV (0.61 on average) were 25% off, and 100% had the right sign. So rev-vdW-DF2 missed our pass mark (0.2 eV and 25%, with differences under 50% off and 85% right in sign). Trends between faces are barely tested. No measured case had a halogen, a precursor or a large ligand, or was on Mo or a compound.", "In all 26 whole reactions that were checked against tabulated enthalpies (of metal halides, carbonyls and RuO₄), all four methods put the way from the gaseous precursor to the film too far uphill, by a mean 1.6 to 1.9 eV a molecule (47% to 57% of the mean size). Their spread doesn't show this error, and how it's shared among the steps is unknown.", "A random 75 early fragments were searched again, about three times as hard and from another seed. In rev-vdW-DF2 that found a state over 0.1 eV lower (3% of a mean formation energy) in 6 of them, by at most 0.8 eV. The larger ones among them had had about 50 to 65 starts on PET-MAD, where later ones have 112."], "first_starts_that_became_something_else_on_PET-MAD": {"Al(iPr-amd)I* + I*": 65, "Al(iPr-amd)* + 2 I*": 9}, "adsorption_energy_eV": {"reaction": "Al(iPr-amd)I2(g) → Al(iPr-amd)I2*", "rev-vdW-DF2": -2.17, "r²SCAN+rVV10": -2.15, "optB88-vdW": -2.32, "RPBE": 0.28, "range": "2.60 eV, 150% of their mean size (0.17 eV without RPBE)", "signs": "differ, but only by RPBE's"}, "formation_energy_eV": {"reaction": "Al(solid) + 8 CH4(g) + 2 NH3(g) + 2 HI(g) → Al(iPr-amd)I2* + 11.5 H2(g)", "rev-vdW-DF2": 1.08, "r²SCAN+rVV10": 1.83, "optB88-vdW": 0.58, "RPBE": 5.47, "range": "4.89 eV, 218% of their mean size (1.25 eV without RPBE)", "signs": "agree"}, "desorption": {"about": "Whole, by detailed balance with an ideal gas, assuming that every collision sticks with no barrier, on 15 sites a nm². It may react sooner. The adsorbate's atoms vibrate harmonically on a rigid slab, with imaginary modes and those under 50 cm⁻¹ raised to that, which understates the entropy of what is loosely bound.", "°C": [200, 300, 400], "rev-vdW-DF2_zero_point_change_on_adsorbing_eV": -0.05, "free_energy_of_adsorption_at_10_Pa_eV": {"rev-vdW-DF2": [-0.55, -0.21, 0.13], "r²SCAN+rVV10": [-0.53, -0.18, 0.16], "optB88-vdW": [-0.7, -0.35, -0.02]}, "log10_rate_constant_per_s": {"rev-vdW-DF2": [-2.2, 1.7, 4.5], "r²SCAN+rVV10": [-2.0, 1.9, 4.7], "optB88-vdW": [-3.8, 0.4, 3.4], "range": [1.8, 1.5, 1.3]}, "unbound_at_this_structure_or_too_weakly_bound_for_a_rate_in": ["RPBE"]}, "in_rev-vdW-DF2": {"bonded": "Al to 3 Al; C to 1 Al; N to 1 Al (×2); I to 1 Al (×2)", "bonds_to_the_slab_Å": {"Al1–Al(s)": [2.46, 2.99, 2.99], "C6–Al(s)": [2.1], "N7–Al(s)": [2.09], "N18–Al(s)": [2.09], "I29–Al(s)": [2.79], "I30–Al(s)": [2.79]}, "own_bonds_Å": {"Al1–C6": 2.49, "C2–C6": 1.52, "Al1–N7": 1.96, "C6–N7": 1.54, "N7–C8": 1.5, "C8–C10": 1.53, "C8–C14": 1.54, "Al1–N18": 1.96, "C6–N18": 1.54, "N18–C19": 1.5, "C19–C21": 1.53, "C19–C25": 1.53, "Al1–I29": 2.95, "Al1–I30": 2.95}, "bader_charge_e": "not given, as its basins were doubtful", "work_function_eV": {"clean": 3.88, "with_it": 3.62}, "largest_move_of_a_slab_atom_Å": 0.32, "wavenumbers_cm-1": "27 46 49 57 68 81 87 89 95 122 130 140 146 165 188 193 209 218 227 253 268 285 300 307 326 338 384 405 412 419 446 507 570 627 676 689 718 817 828 885 891 919 920 924 950 1026 1052 1079 1092 1098 1107 1121 1134 1147 1292 1295 1335 1336 1347 1352 1360 1362 1369 1410 1413 1416 1420 1434 1439 1441 1451 1456 1457 2904 2905 2906 2907 2927 2931 2938 2983 2984 2992 2993 2995 3004 3018 3019 3025 3034", "structure_Å": "Al1 0.00 0.00 2.15; C2 -3.07 2.05 3.00; H3 -4.08 1.67 2.78; H4 -3.10 3.13 2.78; H5 -2.88 1.93 4.07; C6 -2.07 1.38 2.07; N7 -0.61 1.86 2.19; C8 -0.12 2.82 3.24; H9 0.93 2.98 2.94; C10 -0.10 2.25 4.66; H11 -1.11 2.14 5.08; H12 0.40 1.27 4.69; H13 0.46 2.93 5.32; C14 -0.77 4.22 3.25; H15 -0.06 4.95 3.66; H16 -1.05 4.55 2.24; H17 -1.68 4.25 3.87; N18 -1.95 -0.15 2.19; C19 -2.66 -0.96 3.24; H20 -2.40 -1.99 2.94; C21 -4.19 -0.89 3.25; H22 -4.60 -1.83 3.66; H23 -4.61 -0.77 2.24; H24 -4.57 -0.07 3.87; C25 -2.12 -0.76 4.66; H26 -2.41 0.21 5.08; H27 -1.02 -0.85 4.70; H28 -2.53 -1.54 5.31; I29 0.57 -2.82 2.81; I30 2.82 0.54 2.81; Al(s) 0.01 2.30 0.24; Al(s) -2.12 -0.88 0.24; Al(s) 0.51 -0.34 -0.22; Al(s) -2.71 1.81 0.12; Al(s) 1.24 -3.20 0.13; Al(s) 3.43 0.08 0.13"}, "doubts": ["Some of these results are doubtful; see the notes after them."], "notes_on_the_results": {"doubts": ["In DFT 3 of its 4 starts didn't stay whole, and the lowest of those became Al(iPr-amd)* + 2 I*, so this minimum may be a high and short-lived one, whose energy is no guide to how strongly the face binds it."]}, "run_times": ["a search for a fragment's poses with the learned potential PET-MAD (174 atoms): 2,250 s on 16 vCPUs (AMD EPYC).", "relaxations with a learned potential, and not DFT (174 atoms): 25 s on one shared H100.", "rev-vdW-DF2 relaxation of a slab, 5 runs (144 to 174 atoms): 128 to 1,184 s each on 16 vCPUs (AMD EPYC, Intel Xeon).", "rev-vdW-DF2 single point on a slab, with a search for lower electronic states, 2 runs (144 atoms): 99 to 707 s each on 16 vCPUs (AMD EPYC, Intel Xeon).", "r²SCAN+rVV10 single point on a slab, with a search for lower electronic states, 2 runs (144 to 174 atoms): 380 to 960 s each on 16 vCPUs (Intel Xeon).", "optB88-vdW single point on a slab, with a search for lower electronic states, 2 runs (144 to 174 atoms): 102 to 261 s each on 16 vCPUs (AMD EPYC, Intel Xeon).", "RPBE single point on a slab, with a search for lower electronic states, 2 runs (144 to 174 atoms): 76 to 86 s each on 16 vCPUs (AMD EPYC).", "a run of the DFT code that needed more memory (174 atoms): 925 s on 16 vCPUs (Intel Xeon).", "rev-vdW-DF2 single point on a slab, with a search for lower electronic states (174 atoms): 329 s on 32 vCPUs (AMD EPYC).", "rev-vdW-DF2 force constants of an adsorbate by finite differences in the DFT code, 5 runs (174 atoms): 1,319 to 4,223 s each on 16 vCPUs (AMD EPYC, Intel Xeon)."]}